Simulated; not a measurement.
{"reaction": "[Ni(H₂O)₆]²⁺ + N₂H₄ ⇌ [Ni(N₂H₄)(H₂O)₅]²⁺ + H₂O", "what": "Binding of N₂H₄, to give Ni(II) with 1 × hydrazine, at a net charge of +2", "ligand": {"name": "hydrazine", "as_a_neutral_molecule": "N₂H₄", "SMILES_without_its_movable_protons,_and_with_its_donors_numbered": "[NH2:1][NH2:2]"}, "about": "An equilibrium in water at 25 °C and infinite dilution, of the sort that decides what wet etches, cleans and polishes dissolve and keep in solution. A complex here has one central atom, and is given in its lowest form found, with whatever number of bound waters that has. Ions and ligands are crossed to fill series, so many of these species would really precipitate, polymerise or react further, or form too slowly to be seen, and none of that is considered.", "series": ["Binding of N₂H₄, to give M(II) with 1 × hydrazine, at a net charge of +2", "Binding of L, with a charge of 0, to give Ni(II) with 1 × L, at a net charge of +2", "Binding of N₂H₄, to give Ni(II) with n × hydrazine, at a net charge of +2"], "method": {"solvent": "There are two models of the water, both inside a continuum. The fuller one gives each solute 12 explicit outer waters, beyond any that are bound to its centre. The other has no outer waters. The continuum has no hydrogen bonds, and hydrates small or highly charged ions too weakly, so without outer waters a reaction that neutralises charge is often too favourable by many powers of ten.", "structures": "The learned potential OrbMol-v2, with a cheap continuum and corrections from DFT, searched the number of bound waters, the donors, the protons' places, the shape and the conformation. The lowest forms were then relaxed in B3LYP-D4 by PySCF, in C-PCM water with SMD's radii, with def2-SVP on H to F, def2-TZVP on heavier atoms (less the main groups' f functions), and diffuse functions on N, chalcogens and halogens. They were ranked by their free energy in ωB97M-V, the main method, less 8 kJ/mol for each bound water, which is our estimate of its gain from outer waters. The lowest was given outer waters, as were any close second and any likely form with one or two more bound waters, which may last only among outer ones. The lowest of those was then taken, by that method and the potential's vibrations, or by DFT's own where those were in doubt. It's used in every method. The model with no outer waters uses the form from which that cluster was begun, which needn't be its own lowest. Except under its clusters, a species is described below as it is with no outer waters.", "outer_waters": "The learned potential searched about 250 arrangements of the outer waters on that form, and B3LYP-D4 relaxed the whole of the likeliest cluster in which the solute keeps its protons and ligands. Its vibrations are from one-sided differences of DFT's forces, less the potential's estimate of their anharmonic error. A solute X has the chemical potential of X(H₂O)₁₂, less that of (H₂O)₁₂ at a twelfth of the liquid's concentration. One minimum so stands for the liquid's many arrangements. Bound waters may come off as it relaxes, which leaves more than 12 outer ones, and those further ones are subtracted at water's own chemical potential. The solute's conformation isn't searched again among the waters, so it may keep an inner hydrogen bond that they would really open. A free ligand, or an ion with only water's ligands, usually has the mean of two or three independent searches. Any CCSD(T) value with outer waters is ωB97M-V's, plus what CCSD(T) changes in the reaction without them, in which each proton is for this counted as H₃O⁺ less H₂O. There is none if a species has another form among the waters.", "free_energies": "All methods share the terms for nuclear motion: a rigid rotor with B3LYP-D4's unscaled harmonic vibrations, from differences of its forces, with Grimme's free-rotor entropy for modes under about 100 cm⁻¹. Small imaginary wavenumbers, which waters' nearly free turns often give, count as real. The terms include the spin's multiplicity and the symmetry number, which for a complex and its clusters is that of its donors on the nearest ideal polyhedron, halved if it's chiral and its ligand isn't. A linear complex has the whole molecule's, if that is larger. Other forms, conformers and orbital degeneracy aren't counted. Solutes are at 1 mol/L, and water is the pure liquid.", "energies": "Final energies are single points by PySCF, in the def2-TZVPD basis with density fitting, in SMD's continuum of water at 25 °C, with SMD18's radii for Br and I and at least 2 Å for each metal. Elements past Kr have def2's scalar-relativistic core potentials, and there is no other relativity, no spin–orbit coupling and no counterpoise correction. The second continuum is C-PCM, with 1.2 times the van der Waals radii (1.32 Å for H, and at least 2.4 Å for metals) and no surface tensions. The values in a vacuum are on the same structures. There most ions with two or more negative charges don't bind their last electrons, which only the basis holds in. Open shells are unrestricted. Several fillings of the centre's open shell were tried where its levels lie close.", "water": "With outer waters, a water molecule's chemical potential is the step from (H₂O)₁₂ to (H₂O)₁₃, by the means of about 16 searches of each. Without them, it's that of one molecule in the continuum, at 55.34 mol/L.", "properties": "Charges, spins and Wiberg's bond orders are of ωB97M-V's orbitals in SMD, in intrinsic atomic orbitals that are built on the free atoms' Hartree–Fock orbitals. The frontier levels are that calculation's too, where the lowest empty one is often a diffuse state, and the dipole is about the centre of mass.", "tests": "Of 464 species that were searched again with twice the starts, 13 came out over 14 kJ/mol lower with outer waters, which is 2.5 powers of ten in a constant, and 13 as much higher. The largest fall was 25 kJ/mol. Of 925 searches of outer waters on ions that had several, 1 ended over 25 kJ/mol above their middle one, or the lower of two. Such a stray is left out, but wouldn't be noticed in a complex with a ligand, which nearly always has only one. In 189 reactions with no outer waters, ωB97M-V/def2-QZVPPD was 2.9 kJ/mol from the main method on average (4.2% of their free energies' mean size). In 189 reactions with no outer waters, ωB97M-V by Psi4 was 0.9 kJ/mol from the main method on average (1.3% of their free energies' mean size).", "runs": "The runs below include those on rival forms, whose warnings needn't apply to the forms that are used."}, "results": [{"model": "with 12 outer waters", "equation": "[Ni(H₂O)₆]²⁺ + N₂H₄ ⇌ [Ni(N₂H₄)(H₂O)₅]²⁺ + H₂O", "known_error": "Against 553 binding constants that were measured, or follow from measured constants, ωB97M-V's values with 12 outer waters were 2.5 powers of ten off on average (50% of their mean size), with a mean error of +1.8. The other methods' average misses were: PBE0-D3(BJ) 3.3, r²SCAN-D4 2.9, CCSD(T) 2.5 (on 131). Between like-charged cases that differ only in the ion or the ligand, the 2741 changes were off by 67% of their measured mean size, and 92% of the 1754 of a power of ten or more had the right sign. Within one oxidation state, the 2708 changes were off by 67% of their measured mean size, and 92% of the 1736 of a power of ten or more had the right sign. The check of ωB97M-V, whose marks were 2 powers of ten, 50% and 85%, was missed. For the 270 with a ligand that we class, like this one, as binding by one donor, the mean error was +0.3, with a standard deviation of 1.9. For the 78 with this case's charges, the mean error was +2.4, with a standard deviation of 1.8. For the 43 with this ion, the mean error was +3.4, with a standard deviation of 2.5. Too few have this ligand to give an error for those.", "scatter": "Independent searches of one solute's outer waters scatter by about 6 kJ/mol, which here is a standard deviation of about 1.3 in the value.", "log₁₀ K of binding": {"ωB97M-V": 4.5, "PBE0-D3(BJ)": 4.7, "r²SCAN-D4": 4.6}, "agreement": "The 3 methods agree in sign, and span 0.2, or 4% of ωB97M-V's value. They share the structures and the model of the water, whose errors aren't in that spread."}, {"model": "with no outer waters", "equation": "[Ni(H₂O)₆]²⁺ + N₂H₄ ⇌ [Ni(N₂H₄)(H₂O)₅]²⁺ + H₂O", "known_error": "Against 553 binding constants that were measured, or follow from measured constants, ωB97M-V's values with no outer waters were 9.3 powers of ten off on average (185% of their mean size), with a mean error of +9.3. The other methods' average misses were: PBE0-D3(BJ) 10.0, r²SCAN-D4 10.1, LC-ωPBE-D3(BJ) 10.4, CCSD(T) 9.1 (on 188). Between like-charged cases that differ only in the ion or the ligand, the 2741 changes were off by 121% of their measured mean size, and 93% of the 1754 of a power of ten or more had the right sign. Within one oxidation state, the 2708 changes were off by 120% of their measured mean size, and 93% of the 1736 of a power of ten or more had the right sign. The check of ωB97M-V, whose marks were 2 powers of ten, 50% and 85%, was missed. For the 270 with a ligand that we class, like this one, as binding by one donor, the mean error was +6.9, with a standard deviation of 5.1. For the 78 with this case's charges, the mean error was +4.3, with a standard deviation of 3.5. For the 43 with this ion, the mean error was +9.3, with a standard deviation of 5.4. Too few have this ligand to give an error for those.", "log₁₀ K of binding": {"ωB97M-V": 5.9, "PBE0-D3(BJ)": 7.0, "r²SCAN-D4": 7.1, "LC-ωPBE-D3(BJ)": 7.1}, "agreement": "The 4 methods agree in sign, and span 1.2, or 20% of ωB97M-V's value. They share the structures and the model of the water, whose errors aren't in that spread.", "in_another_continuum": {"ωB97M-V in C-PCM": 6.5}}], "free_energy's_parts_kJ_per_mol": {"ωB97M-V energy in a vacuum": -84.9, "ωB97M-V SMD solvation": 34.5, "B3LYP-D4 nuclear motion, with spin and symmetry": 16.8, "total with no outer waters": -33.7, "ωB97M-V change to the model with outer waters": 7.8, "total with 12 outer waters": -25.9}, "species": [{"species": "[Ni(H₂O)₆]²⁺", "spin": "triplet", "spins_tried": ["triplet"], "ωB97M-V_⟨S²⟩": 2.003, "coordination_number": 6, "shape": "octahedral", "bonds_to_the_centre": [{"donor": "H₂O", "B3LYP-D4_lengths_Å": [2.083, 2.084, 2.085, 2.086, 2.086, 2.088], "ωB97M-V_bond_orders": [0.17, 0.17, 0.17, 0.17, 0.17, 0.16]}], "ωB97M-V_charges_e": {"Ni": 1.42, "H₂O, on average": 0.1}, "ωB97M-V_spin_on_the_centre": 1.78, "most_positive_proton": {"on": "O", "ωB97M-V_charge_e": 0.436, "B3LYP-D4_bond_length_Å": 0.972}, "ωB97M-V_levels_eV": {"highest filled": -11.33, "lowest empty": 0.349}, "ωB97M-V_dipole_D": 3.65, "ωB97M-V_SMD_solvation_energy_kJ_per_mol": -916.6, "B3LYP-D4_zero_point_energy_kJ_per_mol": 390.5, "B3LYP-D4_symmetric_stretch_of_the_bonds_to_the_centre_cm⁻¹": 361, "symmetry_number": 24, "searched": {"relaxations by the learned potential": 264, "constitutions ranked by DFT": 7, "forms that DFT began to relax": 5}, "its_clusters_with_outer_waters": [{"hydrogen_bonds_given_to_the_outer_waters": 12, "hydrogen_bonds_taken_from_them": 6, "ωB97M-V_charge_on_them_e": 0.51, "B3LYP-D4_bonds_to_the_centre_Å": {"H₂O": [2.1, 2.103, 2.104, 2.112, 2.113, 2.114]}, "ωB97M-V_chemical_potential_less_that_with_no_outer_waters_kJ_per_mol": -19.2}, {"hydrogen_bonds_given_to_the_outer_waters": 12, "hydrogen_bonds_taken_from_them": 5, "ωB97M-V_charge_on_them_e": 0.55, "B3LYP-D4_bonds_to_the_centre_Å": {"H₂O": [2.098, 2.099, 2.101, 2.102, 2.119, 2.124]}, "ωB97M-V_chemical_potential_less_that_with_no_outer_waters_kJ_per_mol": -19.9}, {"hydrogen_bonds_given_to_the_outer_waters": 12, "hydrogen_bonds_taken_from_them": 5, "ωB97M-V_charge_on_them_e": 0.56, "B3LYP-D4_bonds_to_the_centre_Å": {"H₂O": [2.079, 2.094, 2.108, 2.108, 2.121, 2.14]}, "ωB97M-V_chemical_potential_less_that_with_no_outer_waters_kJ_per_mol": -19.3}]}, {"species": "N₂H₄", "spin": "singlet", "most_positive_proton": {"on": "N", "ωB97M-V_charge_e": 0.305, "B3LYP-D4_bond_length_Å": 1.021}, "ωB97M-V_most_negative_donor's_charge_e": -0.59, "ωB97M-V_levels_eV": {"highest filled": -9.642, "lowest empty": 1.59}, "ωB97M-V_dipole_D": 2.79, "ωB97M-V_SMD_solvation_energy_kJ_per_mol": -22.7, "B3LYP-D4_zero_point_energy_kJ_per_mol": 139.0, "symmetry_number": 2, "searched": {"relaxations by the learned potential": 132, "constitutions ranked by DFT": 1, "forms that DFT began to relax": 2}, "its_clusters_with_outer_waters": [{"hydrogen_bonds_given_to_the_outer_waters": 0, "hydrogen_bonds_taken_from_them": 2, "ωB97M-V_charge_on_them_e": -0.22, "ωB97M-V_chemical_potential_less_that_with_no_outer_waters_kJ_per_mol": -5.0}, {"hydrogen_bonds_given_to_the_outer_waters": 0, "hydrogen_bonds_taken_from_them": 2, "ωB97M-V_charge_on_them_e": -0.22, "ωB97M-V_chemical_potential_less_that_with_no_outer_waters_kJ_per_mol": 3.2}, {"hydrogen_bonds_given_to_the_outer_waters": 1, "hydrogen_bonds_taken_from_them": 2, "ωB97M-V_charge_on_them_e": -0.2, "ωB97M-V_chemical_potential_less_that_with_no_outer_waters_kJ_per_mol": -6.1}]}, {"species": "[Ni(N₂H₄)(H₂O)₅]²⁺", "spin": "triplet", "spins_tried": ["triplet"], "ωB97M-V_⟨S²⟩": 2.003, "coordination_number": 6, "shape": "octahedral", "opposite_each_other": ["H₂O and H₂O", "H₂O and H₂O", "H₂O and amine N of N₂H₄"], "bonds_to_the_centre": [{"donor": "amine N of N₂H₄", "B3LYP-D4_lengths_Å": [2.088], "ωB97M-V_bond_orders": [0.23]}, {"donor": "H₂O", "B3LYP-D4_lengths_Å": [2.096, 2.102, 2.103, 2.103, 2.104], "ωB97M-V_bond_orders": [0.16, 0.17, 0.16, 0.16, 0.16]}], "ωB97M-V_charges_e": {"Ni": 1.38, "N₂H₄": 0.21, "H₂O, on average": 0.08}, "ωB97M-V_spin_on_the_centre": 1.76, "most_positive_proton": {"on": "O", "ωB97M-V_charge_e": 0.435, "B3LYP-D4_bond_length_Å": 0.971}, "ωB97M-V_levels_eV": {"highest filled": -10.035, "lowest empty": 0.439}, "ωB97M-V_dipole_D": 2.45, "ωB97M-V_SMD_solvation_energy_kJ_per_mol": -874.0, "B3LYP-D4_zero_point_energy_kJ_per_mol": 475.3, "symmetry_number": 4, "searched": {"relaxations by the learned potential": 176, "constitutions ranked by DFT": 12, "forms that DFT began to relax": 9}, "B3LYP-D4_harmonic_wavenumbers_cm⁻¹": "71 79 88 101 109 111 129 132 142 148 152 162 178 206 253 269 287 305 336 341 349 394 441 443 447 455 458 572 581 599 603 620 630 902 989 1093 1132 1268 1404 1578 1581 1581 1584 1585 1614 1618 3267 3440 3468 3528 3555 3749 3749 3750 3751 3793 3822 3823 3824 3825", "B3LYP-D4_atoms_Å": "Ni 0.000 0.000 0.000; N 1.746 -1.117 0.256; N 2.141 -1.099 1.640; H 1.509 -2.083 0.016; H 2.519 -0.843 -0.362; H 0.403 -0.941 2.239; H 2.904 -1.763 1.798; O 0.972 1.699 0.769; O -1.084 -1.634 -0.762; O 0.491 0.537 -1.966; O -0.470 -0.542 1.975; O -1.764 1.124 -0.226; H -1.945 1.741 0.501; H -1.129 -1.251 2.052; H 0.006 1.320 -2.273; H 0.552 2.069 1.563; H -1.041 -2.436 -0.217; H 1.428 0.734 -2.128; H -0.795 -1.910 -1.647; H -2.558 0.570 -0.297; H 1.023 2.436 0.139; H 2.507 -0.165 1.841", "its_clusters_with_outer_waters": [{"hydrogen_bonds_given_to_the_outer_waters": 10, "hydrogen_bonds_taken_from_them": 5, "ωB97M-V_charge_on_them_e": 0.39, "B3LYP-D4_bonds_to_the_centre_Å": {"amine N of N₂H₄": [2.113], "H₂O": [2.097, 2.109, 2.117, 2.125, 2.13]}, "ωB97M-V_chemical_potential_less_that_with_no_outer_waters_kJ_per_mol": -23.3}], "the_first_cluster's_B3LYP-D4_atoms_Å": "Ni 0.000 0.000 0.000; N 1.969 -0.761 -0.090; N 2.826 -0.482 1.026; H 1.906 -1.777 -0.190; H 2.382 -0.410 -0.960; H 0.316 -1.197 2.372; H 3.806 -0.593 0.754; O 0.764 1.825 0.697; O -0.734 -1.841 -0.722; O 0.318 0.679 -1.989; O -0.390 -0.607 2.004; O -1.970 0.774 -0.049; H -2.173 1.462 0.632; H -1.214 -1.144 2.098; H -0.427 1.241 -2.303; H 0.534 1.956 1.643; H -0.488 -2.585 -0.111; H 1.135 1.248 -2.056; H -0.327 -2.033 -1.602; H -2.637 0.047 0.036; H 0.329 2.575 0.228; H 2.690 0.499 1.282; O 0.264 -6.342 0.480; H 0.117 -6.963 1.211; H 1.167 -6.533 0.178; O 1.645 -2.256 2.696; H 1.969 -2.325 3.606; H 2.255 -1.619 2.212; O -0.182 -3.713 1.152; H 0.551 -3.375 1.711; H 0.020 -4.656 0.942; O -0.322 1.808 3.239; H 0.025 1.871 4.141; H -0.397 0.847 3.023; O 2.549 2.146 -2.071; H 2.912 2.278 -2.959; H 2.354 3.056 -1.731; O -3.441 -1.505 -0.127; H -3.314 -1.878 0.772; H -2.612 -1.779 -0.574; O -2.373 -2.496 2.233; H -2.658 -2.806 3.106; H -1.677 -3.127 1.925; O 0.402 -1.795 -3.200; H 1.313 -2.123 -3.252; H 0.484 -0.848 -2.939; O -0.715 3.925 -0.412; H -1.153 3.497 -1.180; H -1.324 3.763 0.342; O -2.264 2.879 1.667; H -1.664 2.610 2.402; H -3.101 3.144 2.077; O -1.889 2.252 -2.315; H -2.606 2.296 -2.965; H -2.206 1.690 -1.569; O 1.882 4.623 -1.102; H 2.397 4.865 -0.318; H 0.968 4.475 -0.771"}], "run_times": ["a search by a learned potential (OrbMol-v2, with a cheap continuum), with single points by B3LYP-D4 in C-PCM water in PySCF, 3 runs (3 to 19 atoms): 18 to 114 s each on 8 vCPUs (AMD EPYC, Intel Xeon).", "relaxation of the likeliest forms by B3LYP-D4 in C-PCM water, in PySCF, 2 runs (19 to 22 atoms): 481 to 815 s each on 8 vCPUs (AMD EPYC).", "a search by a learned potential (OrbMol-v2, with a cheap continuum), with single points and forces by B3LYP-D4 in C-PCM water in PySCF, 2 runs (19 to 22 atoms): 189 to 463 s each on 8 vCPUs (AMD EPYC).", "relaxation of the likeliest forms by B3LYP-D4 in C-PCM water, in PySCF, 2 runs (3 to 6 atoms): 17 to 38 s each on 4 vCPUs (AMD EPYC, Intel Xeon).", "vibrations by B3LYP-D4 in C-PCM water, in PySCF, 2 runs (3 to 6 atoms): 5 to 16 s each on 4 vCPUs (AMD EPYC).", "def2-TZVPD single points in PySCF, in four functionals in SMD water, and in ωB97M-V also in C-PCM and a vacuum, 10 runs (3 to 22 atoms): 11 to 818 s each on 4 vCPUs (AMD EPYC).", "vibrations by B3LYP-D4 in C-PCM water, in PySCF, 2 runs (19 to 22 atoms): 258 to 536 s each on 16 vCPUs (AMD EPYC, Intel Xeon).", "a search of outer waters by a learned potential (OrbMol-v2, with a cheap continuum), 7 runs (42 to 58 atoms): 464 to 1,250 s each on 32 vCPUs (AMD EPYC, Intel Xeon).", "relaxation with outer waters by B3LYP-D4 in C-PCM water, in PySCF, 7 runs (42 to 58 atoms): 458 to 1,469 s each on 16 vCPUs (AMD EPYC, Intel Xeon).", "vibrations with outer waters by B3LYP-D4 in C-PCM water, in PySCF, 16 runs (42 to 58 atoms): 959 to 2,165 s each on 32 vCPUs (AMD EPYC, Intel Xeon).", "def2-TZVPD single points in PySCF, in three functionals in SMD water, 3 runs (55 atoms): 1,381 to 1,486 s each on 16 vCPUs (AMD EPYC, Intel Xeon).", "def2-TZVPD single points in PySCF, in three functionals in SMD water, 3 runs (42 atoms): 605 to 648 s each on 8 vCPUs (AMD EPYC).", "def2-TZVPD single points in PySCF, in three functionals in SMD water (58 atoms): 1,078 s on 32 vCPUs (AMD EPYC)."]}